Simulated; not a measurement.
{"formula": "BaPd4CuSb2", "space_group": "R-3m", "property": "optical response and colour of a metal", "method": {"name": "r²SCAN", "program": "dft", "known_error": "In our tests on 21 metals, its reflectance near 633 nm missed the measured one by 4 percentage points in the median, but by 19 to 28 in copper, TiN and AuAl₂, and in an earlier test by 38 in VN."}, "notes": ["The spectrum is that of independent particles, without local fields or spin–orbit coupling. The free electrons' damping isn't calculated, but taken as 0.1 eV. The transitions between bands are smeared by 0.1 eV, and their lifetimes, which would smooth peaks and dips, are left out.", "A reflectance is a flat surface's at normal incidence, and the colour is that of its mirror reflection in daylight. They and ε are means over polarisations. The film is free-standing and has that mean ε, and the sunlight is AM1.5G. The sphere is far smaller than the wavelength, and a value for a range is a mean over photon energy.", "The lowest plasmon is taken as the first energy at which ε₁ rises through zero with an ε₂ under 2, or under 5 if that zero is sharp. The strongest peak of energy loss can lie far higher. Over 8 eV ε₁ often grazes zero, so the plasmon can be many eV wide, and another zero could have counted. Its energy hasn't been tested against measurement."], "structure": {"cell": {"a": 4.471, "c": 28.703}, "sites": [["Ba", "3a", 0, 0, 0], ["Pd", "6c", 0, 0, 0.141], ["Pd", "6c", 0, 0, 0.413], ["Cu", "3b", 0, 0, 0.5], ["Sb", "6c", 0, 0, 0.2372]], "relaxed_in": "r²SCAN", "starting_structure": "a calculated one from the Alexandria database"}, "values": {"unscreened_plasma_energy_of_free_electrons_eV": 4.1, "least_unscreened_plasma_energy_over_polarisations_eV": 1.28, "polarisation_of_plasmon_and_onset": "across c", "lowest_plasmon_eV": 11.66, "interband_onset_eV": null, "reflectance_percent": {"450 nm": 42, "550 nm": 52, "633 nm": 52, "650 nm": 52}, "permittivity_at_633_nm": {"ε1": -0.24, "ε2": 15}, "interband_ε2": {"0.5 eV": 51, "0.75 eV": 38, "1 eV": 22, "1.25 eV": 15, "1.5 eV": 11, "2 eV": 15, "3 eV": 7.7, "5 eV": 6.1}, "plasmonic_quality_−ε1/ε2_at_633_nm": 0.02, "colour_CIELAB": {"L*": 77, "a*": -3, "b*": 9, "C*": 9}, "sunlight_absorbed_by_an_opaque_piece_percent": 41, "daylight_through_a_10_nm_film_percent": 33, "width_of_hyperbolic_range_eV": 0.32, "absorption_of_a_small_sphere_in_water_um2_per_um3": {"400 to 700 nm": 26, "700 to 1350 nm": 5.9}, "mean_interband_ε2_from_800_to_2500_nm": 26}, "ground_state": {"method": "r²SCAN", "program": "dft", "energy_above_hull_meV_per_atom": 101, "magnetic_order": "none"}, "notes_on_the_results": {"notes": ["The free electrons' plasma energy is 4.10 eV (4.9 across c and 1.3 along c). The plasmon is given for light polarised across c, where the crystal conducts best. That polarisation's ε₁ first rises through zero at 2.92 eV, but with an ε₂ of 6.6 that is too damped to count as a plasmon. The lowest zero that is sharp, or has little loss, is the plasmon at 11.66 eV.", "Up to 8 eV, the mean ε₂ of the transitions between bands has a local peak of 15 at 2.0 eV. For light polarised across c, the ε₂ of the transitions between bands is already over 1 at 0.3 eV, the lowest energy that is looked at, so no onset is given. A clear window, in which it stays under 1 just above the plasmon, is looked for only where the plasmon lies under 5 eV.", "At 633 nm, by axis, ε is −3.1 + 9.9i across c and 5.5 + 26i along c. Depending on the polarisation, it reflects 50% across c and 55% along c, a contrast of 5 points.", "The absorption of a small sphere of it in water has no strong, clear peak between 0.5 and 5 eV, but rises to 60 μm² per μm³ by 5 eV. The sphere's plasmon needs ε₁ near −3.5 and a small ε₂.", "From 0.38 eV to 0.70 eV the crystal is hyperbolic: ε₁ is negative for one polarisation and positive for another, and in both larger in size than ε₂. The loss matters least at 0.44 eV, where ε is −122 + 101i across c and 22 + 18i along c. Its lower end is set by the positive ε₁, and just beyond it ε is 19 + 20i along c. Its upper end is set by the positive ε₁, and just beyond it ε is 23 + 23i along c."]}, "run_times": {"this_property": ["r²SCAN single point with independent-particle optics (8 atoms, 432 k-points, 140 bands, k·p interpolation between the k-points): 1.8 min on 4 vCPUs (Intel Xeon)."]}}